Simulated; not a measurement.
{"material": "amorphous Ta₇₀Al₃₀ oxide", "family": "optical oxide films and glasses", "design": {"base": "Ta", "second": "Al", "second_percent": 30, "third": null, "third_percent": 0, "fourth": null, "fourth_percent": 0}, "nominal_atomic_percent": {"Al": 9.38, "O": 68.75, "Ta": 21.88}, "method": "One cell of this glass, which learned potentials quenched from the melt and DFT then relaxed. One cell's values scatter about the glass's. Springs kept the hot anions from pairing. So fast a quench leaves more disorder than a real glass has, and the composition may really crystallise or unmix. VASP then calculated the cells in r²SCAN+rVV10 at one k-point, without spin. A cell counts as relaxed if no force is over 0.15 eV/Å. A learned potential proposes how the ions follow a strain or a field, and directions in which it slides are pinned. That can leave one cell's modulus a fifth too high. The moduli are Voigt's averages, an upper bound. Neighbours are counted within 1.32 times the cation's usual distance to its three nearest anions, and their means are over the cations. The mean bond length averages each kind of bond's median. The formation energy is from the elements' crystals and molecules, whose runs had their own cutoff and k-meshes, with no correction. The electrons' responses are plain r²SCAN's. The spectrum is of independent electrons on a finer mesh, with the empty bands raised by HSE06's shift. Tauc's line is fitted where α is 30,000 to 200,000 per cm, and no gap is given where it ends well below the cells' lowest transitions. The index is at 633 nm, from ε∞ in a finite field, with that spectrum's dispersion.", "check_against_measurements": {"summary": "Against measurements on dense films and bulk glasses of oxides and oxynitrides, this method's mean error, and its root-mean-square error in a change, were: density 1% low and 5% (45 cases); Young's modulus 18% low and 21% (29 cases); index 1% high and 3% (34 cases); dielectric constant κ 3% low and 37% (76 cases); Tauc gap 13% low and 23% (31 cases, and 1 with no value). Over amorphous materials of all sorts, they were 1% high and 2% for 50 bond lengths, and 1% high and 13% for 53 coordination numbers. No formation energy or thermal conductivity was compared.", "properties": {"density": {"bar": "met", "least_change_taken_as_resolved": "12%"}, "Young's modulus": {"bar": "missed, with an error in a change of 21% (23% among films), against a bar of 11% and 64% for predicting no change", "least_change_taken_as_resolved": "26%"}, "refractive index": {"bar": "missed, with an error in a change of 4.1% among films, against a bar of 3.5% and 19% for predicting no change", "least_change_taken_as_resolved": "7%"}, "dielectric constant κ": {"bar": "missed, with an error in a change of 37% (45% among films), against a bar of 15% and 90% for predicting no change", "least_change_taken_as_resolved": "57%"}, "Tauc gap": {"bar": "missed, with an error in a change of 23%, against a bar of 9% and 39% for predicting no change", "least_change_taken_as_resolved": "26%"}, "mean bond length": {"bar": "missed, with an error in a change of 2.7% among films, against a bar of 2% and 22% for predicting no change", "least_change_taken_as_resolved": "4%"}, "mean coordination number": {"bar": "missed, with an error in a change of 13% (15% among films), against a bar of 10% and 69% for predicting no change", "least_change_taken_as_resolved": "17%"}}}, "atoms_in_the_cell": {"Al": 10, "O": 70, "Ta": 22}, "density_g_per_cm3": 6.522, "youngs_modulus_gpa": 94.105, "mean_coordination": 5.062, "mean_bond_length_angstrom": 1.909, "formation_energy_ev_per_atom": -3.083, "static_dielectric_constant": 12.926, "refractive_index": 1.953, "tauc_gap_ev": 4.993, "bulk_modulus_gpa": 71.465, "shear_modulus_gpa": 36.744, "electronic_dielectric_constant": 3.685, "hse06_gap_between_levels_at_gamma_ev": 4.514, "failures": [], "structure_from_the_learned_potential": {"cubic_cell_side_angstrom": 11.121, "positions_angstrom": {"Al": [[6.56, 10.694, 7.408], [0.735, 0.979, 4.046], [7.887, 5.206, 2.676], [5.161, 1.946, 7.86], [1.507, 7.975, 10.926], [5.815, 3.377, 10.639], [0.792, 1.229, 7.161], [8.961, 0.033, 10.779], [3.892, 10.404, 9.108], [9.264, 5.816, 8.738]], "O": [[6.276, 5.154, 2.088], [8.942, 8.934, 5.061], [1.804, 6.99, 6.758], [3.673, 5.958, 2.655], [8.575, 3.617, 2.511], [10.075, 8.474, 2.529], [10.628, 3.503, 0.558], [6.524, 7.302, 6.388], [2.518, 0.157, 9.757], [1.86, 2.341, 3.392], [8.857, 1.36, 0.869], [2.744, 4.832, 7.965], [4.757, 4.851, 11.01], [6.639, 9.121, 8.286], [9.422, 1.26, 9.593], [8.568, 1.83, 4.789], [4.507, 6.504, 8.427], [0.523, 4.81, 2.582], [6.194, 7.677, 10.534], [5.365, 2.535, 0.979], [11.059, 6.081, 8.46], [2.902, 6.943, 10.667], [10.655, 1.856, 3.035], [5.5, 4.89, 6.379], [7.742, 5.515, 4.441], [9.823, 9.632, 10.983], [9.895, 4.058, 9.093], [5.069, 3.089, 9.125], [1.661, 1.436, 5.618], [10.754, 8.33, 6.854], [1.861, 9.296, 5.47], [8.572, 10.854, 2.949], [5.802, 10.566, 1.828], [4.548, 9.724, 10.574], [10.278, 1.805, 6.965], [6.752, 8.228, 3.706], [6.816, 1.58, 3.055], [6.75, 1.432, 7.213], [10.686, 11.033, 4.939], [3.343, 9.309, 7.86], [1.55, 10.789, 3.11], [7.771, 8.576, 1.313], [0.9, 1.367, 0.767], [4.115, 2.28, 6.51], [1.223, 2.399, 8.391], [4.144, 9.118, 3.748], [7.566, 3.558, 10.616], [8.463, 10.872, 7.014], [1.734, 4.601, 10.119], [0.532, 10.592, 7.432], [4.472, 3.16, 3.355], [9.169, 6.258, 1.96], [1.152, 8.477, 9.281], [5.083, 0.237, 8.333], [1.857, 9.342, 0.817], [3.023, 4.389, 5.211], [9.072, 6.932, 10.119], [5.89, 10.023, 5.889], [4.167, 0.872, 4.088], [1.465, 7.616, 3.089], [4.1, 7.181, 5.534], [7.4, 5.911, 8.483], [7.301, 10.639, 10.519], [2.68, 3.68, 1.268], [0.174, 7.163, 0.683], [9.175, 6.124, 6.883], [0.511, 4.515, 6.564], [8.022, 3.774, 6.778], [10.651, 6.457, 4.576], [3.586, 0.638, 1.355]], "Ta": [[9.284, 2.873, 10.561], [11.094, 6.332, 6.435], [9.456, 7.903, 0.493], [6.224, 7.377, 8.718], [6.177, 9.537, 0.322], [8.497, 1.984, 6.568], [3.753, 5.567, 6.409], [8.737, 1.822, 2.801], [5.125, 1.274, 2.433], [0.813, 4.197, 8.485], [9.965, 10.01, 6.243], [11.055, 6.539, 2.723], [4.482, 4.576, 1.991], [1.587, 8.847, 7.519], [7.368, 5.536, 6.218], [8.44, 9.102, 3.228], [5.474, 8.475, 5.023], [2.153, 0.037, 0.45], [1.047, 3.074, 1.786], [3.42, 5.444, 9.804], [2.275, 9.194, 3.721], [3.305, 2.395, 4.856]]}}, "structure_relaxed_by_dft": {"cubic_cell_side_angstrom": 11.099, "positions_angstrom": {"Al": [[6.538, 10.678, 7.397], [0.753, 0.981, 4.027], [7.875, 5.195, 2.67], [5.144, 1.954, 7.854], [1.517, 7.941, 10.907], [5.802, 3.399, 10.637], [0.825, 1.214, 7.158], [8.914, 0.051, 10.724], [3.877, 10.376, 9.107], [9.224, 5.788, 8.713]], "O": [[6.271, 5.152, 2.074], [8.954, 8.922, 5.051], [1.815, 6.949, 6.742], [3.685, 5.99, 2.687], [8.56, 3.608, 2.464], [10.079, 8.478, 2.493], [10.63, 3.52, 0.531], [6.519, 7.294, 6.391], [2.48, 0.124, 9.745], [1.883, 2.334, 3.376], [8.865, 1.355, 0.86], [2.72, 4.807, 7.964], [4.751, 4.848, 11.014], [6.636, 9.12, 8.285], [9.298, 1.3, 9.528], [8.583, 1.867, 4.8], [4.478, 6.493, 8.409], [0.535, 4.801, 2.579], [6.161, 7.652, 10.507], [5.385, 2.522, 0.977], [11.027, 6.067, 8.445], [2.906, 6.907, 10.675], [10.655, 1.881, 3.033], [5.448, 4.893, 6.364], [7.71, 5.458, 4.435], [9.805, 9.639, 10.913], [9.858, 4.042, 9.067], [5.068, 3.113, 9.112], [1.663, 1.432, 5.604], [10.758, 8.31, 6.826], [1.882, 9.269, 5.438], [8.588, 10.84, 2.952], [5.803, 10.547, 1.848], [4.51, 9.701, 10.58], [10.282, 1.738, 6.949], [6.76, 8.18, 3.688], [6.817, 1.579, 3.083], [6.718, 1.43, 7.187], [10.694, 11.0, 4.908], [3.376, 9.27, 7.844], [1.558, 10.786, 3.057], [7.767, 8.575, 1.291], [0.898, 1.366, 0.753], [4.089, 2.295, 6.523], [1.222, 2.38, 8.392], [4.161, 9.1, 3.703], [7.543, 3.632, 10.625], [8.438, 10.848, 6.999], [1.719, 4.586, 10.112], [0.574, 10.557, 7.415], [4.482, 3.156, 3.36], [9.136, 6.269, 1.97], [1.17, 8.437, 9.261], [5.058, 0.248, 8.334], [1.866, 9.29, 0.851], [2.989, 4.393, 5.17], [9.04, 6.932, 10.073], [5.878, 10.006, 5.875], [4.158, 0.863, 4.086], [1.459, 7.599, 3.092], [4.095, 7.186, 5.529], [7.36, 5.871, 8.473], [7.252, 10.627, 10.506], [2.694, 3.701, 1.283], [0.17, 7.137, 0.664], [9.139, 6.119, 6.869], [0.505, 4.494, 6.55], [8.003, 3.761, 6.815], [10.592, 6.43, 4.56], [3.596, 0.653, 1.334]], "Ta": [[9.233, 2.887, 10.571], [11.049, 6.306, 6.415], [9.446, 7.91, 0.465], [6.203, 7.364, 8.678], [6.155, 9.498, 0.339], [8.492, 1.965, 6.593], [3.683, 5.572, 6.394], [8.726, 1.814, 2.814], [5.127, 1.27, 2.436], [0.785, 4.179, 8.485], [9.973, 10.009, 6.239], [11.026, 6.528, 2.716], [4.468, 4.591, 2.008], [1.614, 8.812, 7.494], [7.32, 5.494, 6.215], [8.441, 9.078, 3.226], [5.474, 8.453, 5.008], [2.146, 0.017, 0.473], [1.044, 3.074, 1.775], [3.417, 5.415, 9.784], [2.29, 9.184, 3.68], [3.3, 2.4, 4.849]]}}, "run_times": ["melt and quench on the learned potential PET-MAD-S 1.6 (with VASP's single points, to correct its pressure), 6 runs (96 to 103 atoms): 3,615 to 8,979 s each on 4 vCPUs (AMD EPYC, Intel Xeon).", "r²SCAN+rVV10 relaxation in VASP, 6 runs (96 to 103 atoms): 744 to 1,745 s each on 16 vCPUs (AMD EPYC, Intel Xeon).", "r²SCAN response to a field in VASP, 4 runs (96 to 103 atoms): 1,293 to 2,293 s each on 16 vCPUs (AMD EPYC, Intel Xeon).", "r²SCAN response to a field in VASP (again, by damped steps, as the Born charges had missed their sum rule), 2 runs (96 to 102 atoms): 2,380 to 3,971 s each on 16 vCPUs (AMD EPYC).", "r²SCAN+rVV10 force constants in VASP, 4 runs (96 to 103 atoms): 422 to 758 s each on 16 vCPUs (AMD EPYC, Intel Xeon).", "r²SCAN+rVV10 elastic constants in VASP, 6 runs (96 to 103 atoms): 677 to 2,391 s each on 16 vCPUs (AMD EPYC, Intel Xeon).", "HSE06 levels in VASP, 4 runs (96 to 103 atoms): 196 to 231 s each on 16 vCPUs (AMD EPYC, Intel Xeon).", "r²SCAN optical spectrum in VASP, 4 runs (96 to 103 atoms): 623 to 961 s each on 16 vCPUs (AMD EPYC)."]}